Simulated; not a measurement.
{"formula": "Cu3GeF8", "space_group": "C222", "property": "magnetic moments under pressure", "method": {"name": "r²SCAN, from cells of slightly less and more volume with the shape and atoms relaxed, at 0 K", "program": "dft", "known_error": "In our tests of r²SCAN on three strongly magnetic metals, the net moment's fall with pressure was within 12% of the measured one in two of them, but three times too small in YFe₂, and in 29 crystals whose d ln m/d ln V was 1 or more, another meta-GGA found no magnetic order in half, and typically differed by a factor of two in the rest."}, "notes": ["The remaining notes are on the crystal's structure and ground state.", "Without a U, r²SCAN can turn an insulating oxide or halide with moments into a metal.", "r²SCAN can give a metal moments that are too large, or that the real one lacks, and can choose the wrong order."], "caution": "Some of these results are doubtful; see the notes after them.", "structure": {"cell": {"a": 5.281, "b": 9.761, "c": 6.268}, "sites": [["Cu", "2a", 0, 0, 0], ["Cu", "4k", 0.25, 0.25, 0.7691], ["Ge", "2d", 0, 0, 0.5], ["F", "4g", 0, 0.1984, 0], ["F", "4h", 0, 0.1886, 0.5], ["F", "8l", 0.2382, 0.0075, 0.7035]], "relaxed_in": "r²SCAN", "starting_structure": "a calculated one from the Alexandria database"}, "values": {"log_moment_slope_with_log_volume": -0.02, "hydrostatic_bulk_modulus_GPa": 41.0}, "ground_state": {"method": "r²SCAN", "program": "dft", "energy_above_hull_meV_per_atom": 126, "magnetic_order": "ferromagnetic", "kind_of_order_is_decided_in_this_method": false}, "notes_on_the_results": {"notes": ["With 2% less and more volume (steps of 0.02 in ln V), and the shape and atoms relaxed, in the same magnetic order, the pressure changes by +0.87 and −0.78 GPa, which is a bulk modulus of 41.0 GPa. Each 1% of volume changes a by 0.48%, b by 0.48% and c by 0.04%.", "The integral of the spin density's size, which is 0.09 μB per atom, changes by +0.04% when squeezed and by −0.05% when stretched, so d ln m/d ln V is −0.02. The net moment doesn't change.", "Its elastic constants didn't settle whether the structure is mechanically stable, and these results are for it with its symmetry kept.", "The remaining notes are on the crystal's structure and ground state.", "The magnetic order is undecided, since the lowest states are too close to rank with confidence."]}, "run_times": {"this_property": ["r²SCAN relaxation in a fixed cell, 8 runs (12 atoms, 576 k-points, spin-polarised): from 33 s (1 step) to 82 s (5 steps) on 16 vCPUs (AMD EPYC), summing to 7.6 min."]}}